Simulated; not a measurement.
{"formula": "CaPtF5", "space_group": "C2/c", "property": "refractive index and optical absorption", "method": {"name": "r²SCAN by independent particles, moved to HSE06's gap, without excitons, local fields, phonons or spin–orbit coupling", "program": "dft", "known_error": "We have no test on magnets, and in our tests on 54 other crystals with direct gaps over 1.2 eV, it missed the refractive index measured below the gap by 3% on average."}, "notes": ["Spin–orbit coupling, which is left out, may change the gap and this spectrum.", "The onsets share the error of HSE06's gap. In our one test on a magnet of a 4d or 5d metal HSE06's gap was about 2 eV wider than the measured one, and in 44 magnetic insulators of 3d metals it missed by 0.7 eV on average.", "Coordinates of k are in the reciprocal axes of the conventional cell.", "The remaining notes are on the crystal's structure and ground state.", "With spin–orbit coupling a gap in r²SCAN is usually too narrow, so it needn't be nearer the real one than the gap without.", "The magnetic orders were compared without spin–orbit coupling, which is strong on Pt, and can change which is lowest.", "r²SCAN can choose the wrong magnetic order, or give one to a crystal that really has none."], "caution": "The crystal's structure or ground state is in some doubt; see the notes after the results.", "structure": {"cell": {"a": 9.304, "b": 6.436, "c": 8.348, "beta": 116.82}, "sites": [["Ca", "4e", 0, 0.4642, 0.25], ["Pt", "4a", 0, 0, 0], ["F", "4e", 0, 0.1101, 0.25], ["F", "8f", 0.0039, 0.3063, 0.971], ["F", "8f", 0.2362, 0.0074, 0.62]], "relaxed_in": "r²SCAN", "starting_structure": "a guess, made by putting other elements into another crystal's structure, and relaxing or resizing it with learned potentials"}, "values": {"refractive_index_at_long_wavelengths": 1.73, "electronic_permittivity": 3.06, "refractive_index_at_589_nm": 1.87, "refractive_index_at_589_nm_by_polarisation": {"perpendicular to the bc plane": 1.58, "along b": 1.6, "along c": 2.43}, "birefringence_at_long_wavelengths": 0.487, "birefringence_at_589_nm": 0.842, "abbe_number": 4.7, "onset_of_direct_absorption_at_1_per_μm_eV": 3.05, "onset_above_band_gap_eV": 0.08, "onset_of_direct_absorption_at_10_per_μm_eV": 3.05, "direct_absorption_at_589_nm_per_μm": 0, "efficiency_of_an_ideal_solar_cell_0.5_μm_thick_by_direct_absorption_percent": 4.0}, "ground_state": {"method": "r²SCAN", "program": "dft", "energy_above_hull_meV_per_atom": 106, "magnetic_order": "antiferromagnetic"}, "notes_on_the_results": {"notes": ["Every transition is moved up by 1.55 eV, which makes the least direct gap 3.05 eV, as in HSE06. The band gap in HSE06 is 2.97 eV, and without phonons nothing is absorbed between the two.", "The transition across r²SCAN's least direct gap, at the zone-boundary point k = (0.5, 0.5, −0.5), is allowed: its Kane energy 2|p|²/m is 1.25 eV, as a mean over polarisations.", "Some polarisation reaches 1 per μm at 3.05 eV, but from 5.46 to 6.04 eV none does, and only at 7.10 eV do they all. The first polarisation lies along c and the last perpendicular to the bc plane, 89° apart. In between, the strongest absorption falls back to 0.00 per μm, at 5.78 eV.", "Up to 10 eV, the mean ε₂, smoothed by 0.1 eV, has peaks of 8.9 at 3.1 eV, 0.43 at 4.7 eV and 3.4 at 9.0 eV.", "The mean indices, the absorption, its onsets and the efficiency are from n and k averaged over the three principal polarisations, whose permittivities are the eigenvalues of the complex tensor. The electronic permittivity is the mean of those eigenvalues in the static limit, and so needn't be the mean index squared.", "Sunlight (AM1.5G) offers 2.1 mA/cm² above the band gap of 2.97 eV, of which a film 500 nm thick on a mirror, with no reflection at its front, absorbs 1.6 by direct transitions. With only the radiative loss of a perfect absorber with that gap, a film's efficiency would be 4.0%. That is as uncertain as the absorption near the edge.", "At photon energies where a polarisation has a negative ε₁ and an ε₂ under 0.05, it reflects light and hardly absorbs it, so its k counts as zero in the absorption, the onsets and the efficiency.", "The shift exceeds the gap that it corrects, so the strength of the absorption near the edge is uncertain. Where that absorption is strong, the index is uncertain too, even at long wavelengths. In a magnet one shift for all transitions is crude, and those within an ion's own shell, which colour many such crystals, are missing. If p, d or f levels of Pt form a band edge, spin–orbit coupling mixes them, which can shrink the spread between polarisations.", "The remaining notes are on the crystal's structure and ground state.", "Without a U, the gap in r²SCAN of a compound with moments on an open d shell can be several times too narrow."]}, "run_times": {"this_property": ["HSE06 single point with band energies (14 atoms, 45 k-points, bands at 10 k-points, spin-polarised): 51 s on 16 vCPUs (AMD EPYC).", "r²SCAN single point with independent-particle optics (14 atoms, 189 k-points, 130 bands, k·p interpolation between the k-points, spin-polarised): 79 s on 16 vCPUs (AMD EPYC).", "r²SCAN single point with independent-particle optics (14 atoms, 189 k-points, 1 k-point for the optics, 39 empty bands, spin-polarised): 51 s on 16 vCPUs (AMD EPYC).", "Together these used 48 vCPU-minutes."]}}